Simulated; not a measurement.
{"formula": "Y2NiAu3", "space_group": "Pmm2", "property": "Mössbauer parameters", "of": {"nucleus": "197Au"}, "method": {"name": "r²SCAN", "program": "dft", "known_error": "Those of linear gold(I) were 11 to 38% too small, and those of square-planar gold(III) up to 1.9 mm/s off, most of all where the measured one is near zero."}, "notes": ["Spin–orbit coupling is left out, which can move the gradients at and beside Au. In our tests it moved some heavy elements' by next to nothing, and Bi's in Bi₂Se₃ by over half.", "Where the asymmetry is near 1, the signs and Vzz's axis say little.", "The line was fitted to shifts from −1.47 to +2.45 mm/s, so one outside that range may be further off."], "caution": "The crystal's structure or ground state is in some doubt; see the notes after the results.", "values": {"sites": {"Au1": {"isomer_shift_mm_per_s": null, "quadrupole_splitting_mm_per_s": 3.9, "Vzz_1e21_V_per_m2": 31.9, "asymmetry": 1.0}, "Au2": {"isomer_shift_mm_per_s": null, "quadrupole_splitting_mm_per_s": 3.52, "Vzz_1e21_V_per_m2": 31.6, "asymmetry": 0.56, "Vzz_axis": "along a"}, "Au3": {"isomer_shift_mm_per_s": null, "quadrupole_splitting_mm_per_s": 3.55, "Vzz_1e21_V_per_m2": 30.9, "asymmetry": 0.73, "Vzz_axis": "along a"}}}, "structure": {"cell": {"a": 3.569, "b": 4.145, "c": 8.454}, "sites": [["Y", "1a", 0, 0, 0], ["Y", "1b", 0, 0.5, 0.4625], ["Ni", "1c", 0.5, 0, 0.327], ["Au", "1c", 0.5, 0, 0.6236], ["Au", "1d", 0.5, 0.5, 0.1598], ["Au", "1d", 0.5, 0.5, 0.8332]], "relaxed_in": "r²SCAN", "starting_structure": "a guess, made by putting other elements into a known structure and scaling its cell"}, "ground_state": {"method": "r²SCAN", "program": "dft", "energy_above_hull_meV_per_atom": 114, "magnetic_order": "none"}, "notes_on_the_results": {"notes": ["The parameters are for atoms at rest. Velocities are for the γ ray of 77.3 keV. The splitting has the sign of eQVzz, for the ground level's tabulated quadrupole moment Q of +547 mb (Stone, IAEA, INDC(NDS)-0833, 2021). A site's number counts its element's sites in the structure's order.", "At Au1 the isomer shift comes out as +5.36 mm/s.", "At Au1 the asymmetry is so near 1 that the quadrupole splitting and Vzz have no sign.", "At Au2 the isomer shift comes out as +5.98 mm/s.", "At Au3 the isomer shift comes out as +4.95 mm/s.", "By Löwdin's projections in the DFT code, Au1's d orbitals hold 9.66 electrons, and dxy + dx²−y² − (dxz + dyz)/2 − dz² is −0.04, with z along the axis of Vzz; Au2's d orbitals hold 9.62 electrons, and dxy + dx²−y² − (dxz + dyz)/2 − dz² is −0.03, with z along the axis of Vzz; Au3's d orbitals hold 9.67 electrons, and dxy + dx²−y² − (dxz + dyz)/2 − dz² is −0.02, with z along the axis of Vzz. These counts move charge from anions to cations, so they compare only between sites with like neighbours, and to about 0.03 electron. A positive imbalance makes Vzz more positive, but uneven p orbitals, which aren't counted, often outweigh it.", "The isomer shift is against a source in Pt, from the density at the nucleus by a straight line that is fitted to the measured shifts of 12 sites. It misses those by nearly a fifth of their range, so the shift isn't given as a value.", "The remaining notes are on the crystal's structure and ground state.", "The crystal's relaxation moved far from the starting structure."]}, "run_times": {"this_property": ["r²SCAN single point with electric field gradients (6 atoms, 3,094 k-points): 81 s on 4 vCPUs (Intel Xeon).", "r²SCAN single point with electric field gradients on a coarser k-mesh as a check (6 atoms, 1,430 k-points): 82 s on 4 vCPUs (Intel Xeon).", "r²SCAN single point (6 atoms, 700 k-points): 49 s on 4 vCPUs (AMD EPYC).", "Together these used 14 vCPU-minutes."]}}